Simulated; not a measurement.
{"formula": "SnSbAs", "space_group": "P3m1", "property": "optical response and colour of a metal", "method": {"name": "r²SCAN+rVV10", "program": "dft", "known_error": "In our tests on 21 metals, its reflectance near 633 nm missed the measured one by 4 percentage points in the median, but by 19 to 28 in copper, TiN and AuAl₂, and in an earlier test by 38 in VN."}, "notes": ["The spectrum is that of independent particles, without local fields or spin–orbit coupling. The free electrons' damping isn't calculated, but taken as 0.1 eV. The transitions between bands are smeared by 0.1 eV, and their lifetimes, which would smooth peaks and dips, are left out.", "A reflectance is a flat surface's at normal incidence, and the colour is that of its mirror reflection in daylight. They and ε are means over polarisations. The film is free-standing and has that mean ε, and the sunlight is AM1.5G. The sphere is far smaller than the wavelength, and a value for a range is a mean over photon energy.", "The lowest plasmon is taken as the first energy at which ε₁ rises through zero with an ε₂ under 2, or under 5 if that zero is sharp. The strongest peak of energy loss can lie far higher."], "structure": {"cell": {"a": 4.122, "c": 5.166}, "sites": [["Sn", "1a", 0, 0, 0], ["Sb", "1b", "1/3", "2/3", 0.3614], ["As", "1c", "2/3", "1/3", 0.6919]], "relaxed_in": "r²SCAN+rVV10", "starting_structure": "a calculated one from the Alexandria database"}, "values": {"unscreened_plasma_energy_of_free_electrons_eV": 9.9, "polarisation_of_plasmon_and_onset": "none, as they are those of the mean ε", "lowest_plasmon_eV": 5.56, "interband_onset_eV": null, "reflectance_percent": {"450 nm": 89, "550 nm": 90, "633 nm": 90, "650 nm": 90}, "permittivity_at_633_nm": {"ε1": -39, "ε2": 15}, "interband_ε2": {"0.5 eV": 105, "0.75 eV": 90, "1 eV": 47, "1.25 eV": 34, "1.5 eV": 27, "2 eV": 13, "3 eV": 3.8, "5 eV": 1.8}, "plasmonic_quality_−ε1/ε2_at_633_nm": 2.6, "colour_CIELAB": {"L*": 96, "a*": 0, "b*": 0, "C*": 0}, "sunlight_absorbed_by_an_opaque_piece_percent": 10, "daylight_through_a_10_nm_film_percent": 16, "width_of_hyperbolic_range_eV": 0.0, "absorption_of_a_small_sphere_in_water_um2_per_um3": {"400 to 700 nm": 4.1, "700 to 1350 nm": 0.95}, "mean_interband_ε2_from_800_to_2500_nm": 60}, "ground_state": {"method": "r²SCAN+rVV10", "program": "dft", "energy_above_hull_meV_per_atom": 120, "magnetic_order": "none"}, "notes_on_the_results": {"notes": ["The free electrons' plasma energy is 9.90 eV (9.9 across c and 10.0 along c). With the transitions between bands, the lowest plasmon lies at 5.56 eV, where the mean ε₁ rises through zero and ε₂, with the free electrons' part, is 2.7. With such a loss a zero counts only if its width is under a fifth of its energy, and this one's width is 0.96 eV. By axis, the lowest plasmons are: 5.51 eV across c and none under 8 eV (a zero at 5.67 eV is too damped) along c.", "Up to 8 eV, the mean ε₂ of the transitions between bands has a local peak of 7.2 at 6.5 eV. It is already over 1 at 0.3 eV, the lowest energy that is looked at, so no onset is given. A clear window, in which it stays under 1 just above the plasmon, is looked for only where the plasmon lies under 5 eV.", "Between 0.5 and 5 eV, a small sphere of it in water absorbs with its most prominent peak at 4.74 eV, where its cross-section for each volume is 280 μm² per μm³ and ε is −3.3 + 1.7i for the polarisation that absorbs most. The sphere's plasmon needs ε₁ near −3.5 and a small ε₂.", "From 5.51 eV to 5.67 eV, ε₁ is negative for one polarisation and positive for another, and that is the widest of several such stretches. But to count as hyperbolic it has to be larger in size than ε₂ in both, and no such range is 0.05 eV wide. Within that stretch it comes nearest at 5.60 eV, where ε is 0.51 + 3.1i across c and −0.39 + 2.4i along c."]}, "run_times": {"this_property": ["r²SCAN+rVV10 single point with independent-particle optics (3 atoms, 972 k-points, 46 bands, k·p interpolation between the k-points): 46 s on 4 vCPUs (Intel Xeon)."]}}